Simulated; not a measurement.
{"film": "amorphous In–Ga–Zn oxide (In:Ga:Zn = 4:2:3)", "defect": "one H in an oxygen vacancy", "series": "Single H atoms in oxygen vacancies in amorphous In–Ga–Zn oxide (In:Ga:Zn = 4:2:3), from site to site", "method": "Plane-wave PAW DFT in our DFT code, at the one k-point (¼, ¼, ¼) and at the film's own fixed lattice. r²SCAN found the structures, with the middle of a smooth cutoff at 330 eV in the searches and then at 540 eV. HSE06, DD-PBE0 and HISS are single points at those structures, at 510 eV. DD-PBE0 has 1/ε∞ = 0.267 of exact exchange, by the film's calculated ε∞, and HISS is a double range-separated hybrid. An even number of electrons was relaxed without spin, and then tested for a lower magnetic state in r²SCAN, but in the hybrids only at saddles with a narrow gap. \"HSE06, relaxed\" is no single point, but has each structure converged again in HSE06. At each charge DFT relaxed starting structures about the site, and for a full shell that stayed there a learned potential proposed more. The lowest form at the site was taken, which needn't be the lowest in the cell. Where hops were searched, it then settled, step by step, into any lower minimum that it reaches with its electrons kept, either over less than 0.2 eV or, if that minimum is no hop away, by a way no higher than its lowest hop. Values are for the settled form unless they say otherwise. Only forms with the H on metal were searched, and a hydroxyl beside trapped electrons may lie lower. Further electrons count as the defect's if a metal within 4.2 Å of the H has a good share of them, so their trap may be a new bond beside it. Some starts at −1 moved metals or an O by 1 to 3 Å to make room for one, and how fast such a form arises is unknown. The learned potential followed up only the first round of those starts, and only where that gave a new or lower form. A formation energy has the Fermi level at the conduction edge, counts O from ½O₂ and H from ½H₂ at rest, and has Kumagai and Oba's correction for a charge's images. A level (q/q′) is the Fermi level at which those charges tie. Levels are counted from the same method's conduction edge in the perfect cell, with its atoms at rest, so a negative one is in the gap and a positive one in the band. That edge is at Γ, from a 2×2×2 mesh. Electrons that spread over more than a quarter of the atoms are the band's, and give no value. Atoms' shares and charges, lengths and harmonic wavenumbers are r²SCAN's. A free energy adds the ideal gas and three modes for each atom that comes or goes, and no other change in the film's vibrations or edges. To see whether the glass itself had relaxed, each full shell's form was undone, with any missing O put back in the best of up to 25 holes. A form one hop away wasn't, and may include such a gain. It's the end of one of the lowest few hops, and others may end lower. In, Ga and Zn count as bonded to O within 2.65, 2.35 and 2.5 Å, and to H within 2.45, 2.2 and 2.25. A bond to O is broken or made if it passes that by 0.15 Å on both sides. Coordinates are in Å from the O, the vacant site, the H or the middle of two H.", "film's_making": "The film is modelled by 6 cubic, periodic and stoichiometric cells of 168 atoms, with no surface and no hydrogen of their own. A learned potential cooled each from a melt, at 10 K/ps from 1,900 to 700 K, at no pressure. 2 more of this film's cells were dropped for beginning to crystallise. r²SCAN relaxed the cells to zero pressure, though a cube keeps a shear stress of about 1 GPa, and aged them: it put a vacancy (neutral, and +2) or a proton at each O, or a hydride beside each metal atom, relaxed, undid that and relaxed again, and kept any form that was over 0.04 eV lower with no O–O or metal–metal bond. A wider search can still find lower ones. A sputtered or ALD film isn't made so, and its structure may differ.", "known_errors": "At 34 sites r²SCAN's search was repeated with twice the effort and another seed. Of their 60 forms, 49 kept their energy within 0.05 eV. Seven came out lower, by up to 0.4 eV (about 30% of r²SCAN's gap), and four higher, by up to 0.75. Forms in five compositions were relaxed again in cells eight times as large, in r²SCAN at the lower cutoff and with no new search. Some bare vacancies then gave their electrons to the band, and fell by 0.4 to 1.5 eV (30% of r²SCAN's gap or more), so the small cell can hold forms that a film wouldn't. They were all three neutral ones whose filled level lay within 0.3 eV of the conduction edge, three of 13 from there to 0.7, and seven of nine at +1 within 0.6, but none of 13 deeper forms. With electrons kept at the defect, 39 levels moved by 0.05 eV (root mean square; 4% of that gap), and 81 formation energies by 0.06, but 20 others, in which more than five atoms move over 0.5 Å, by 0.18 (15%). At the same structures, 16 r²SCAN levels differed in VASP by 0.04 eV, and 40 formation energies by 0.07 (root mean squares; 3 and 5% of the gap). From each method's conduction edge, 29 levels lay on average 0.57 eV higher in r²SCAN than in the RPA with G₀W₀'s edge, and 0.40 higher in HSE06 (19 and 14% of G₀W₀'s gap). DD-PBE0's and HISS's differed from the RPA's by 2 and 5% of it (root mean squares), though their gaps are 17% wider. Those tests were made before starts that rearrange the film were added at −1. With about twice the starts, that form's energy then stayed within 0.05 eV at 11 of 16 sites, fell at two, by up to 0.7 eV (about half of r²SCAN's gap), and rose at three, by up to 0.5. In cells eight times as large, 20 forms with two electrons trapped beside one H were relaxed again too. Five of the nine whose filled level lay over r²SCAN's conduction edge or within 0.3 eV of it gave them to the band, but none of 11 deeper ones. With their electrons kept, their levels moved by 0.05 eV (root mean square; 3% of r²SCAN's gap). ", "lab_check": "We found no measured thermodynamic level or formation energy of this defect in an amorphous film, so those and their trends with composition are unchecked. In crystalline ZnO, r²SCAN makes H on an O site a shallow donor, as is observed. Five of hydrogen's harmonic wavenumbers in crystalline ZnO and In₂O₃ were 5.3% from measured ones in r²SCAN (root mean square, with the stretches' anharmonicity taken out), which just misses our bar of 5%. This defect's two were 8% low and 5% high. HSE06's gap of amorphous InGaZnO₄ is 21% under measured ones, and DD-PBE0's and HISS's are 8 to 9% over.", "cell": {"atoms": "In32 Ga16 Zn24 O96", "side_Å": 12.93, "film's_density_g/cm³": 6.04}, "site": "cell 2, site 107 (InGaZn2), an O that was chosen at random, apart from its cell's others", "that_O_in_the_perfect_film": {"its_metals_(and_how_many_O_each_has)": "Ga at 1.88 Å (4 O), Zn at 2.05 Å (4 O), Zn at 2.06 Å (5 O), In at 2.41 Å (5 O)", "Bader_charge_e": -1.31, "electron's_potential_energy_over_the_mean_at_O_eV": -0.72, "atoms_within_3.5_Å_xyz": "O 0.00 0.00 0.00; Ga 0.26 1.48 1.13; Zn 0.97 0.51 -1.74; Zn 1.63 -1.22 0.31; In -2.21 -0.94 -0.18; O -0.51 1.01 2.73; O -2.12 -0.37 -2.20; O 0.63 -1.77 2.44; O 2.69 -0.51 -1.42; O 2.05 1.93 1.31; O 0.84 2.48 -1.71; O -2.24 -1.08 1.93; O -0.55 3.07 0.65; Ga -0.76 -0.74 3.04; O 1.43 -2.86 -0.72; O 0.56 -0.16 -3.44"}, "cell's_gap_eV": {"r²SCAN": 1.25, "HSE06": 2.36, "DD-PBE0": 3.23, "HISS": 3.31, "HSE06, relaxed": 2.39}, "calculated_static_permittivity_in_the_correction": 13.1, "charges": [{"charge": "+1", "starting_structures": "28", "hydrogen_is": "H on metal", "hydrogen": [{"nearest_O_Å": 2.767, "its_metals": "Zn at 1.70 Å (4 O), Zn at 1.71 Å (3 O)", "Bader_charge_e": -0.44}], "from_the_chosen_site_Å": 0.36, "film's_change": {"furthest_move": "In by 1.43 Å", "move_over_0.5_Å": "3 In, 1 Ga and 2 O", "bonds_broken": "4 In–O and 1 Zn–O", "bonds_made": "4 In–O and 2 Ga–O"}, "atoms_within_3.5_Å_xyz": "H 0.00 0.00 0.00; Zn 1.30 -1.02 0.42; Zn 0.56 0.58 -1.50; O 2.35 -0.44 -1.40; O 0.34 -1.59 2.51; Ga 0.02 2.32 1.91; O 0.51 2.54 -1.57; O 1.09 -2.79 -0.45; O 1.78 2.06 1.50; O -1.18 1.17 2.64; O 0.06 -0.13 -3.18; Ga -1.12 -0.60 2.96; O 2.87 -0.82 1.53", "H's_wavenumbers_cm⁻¹": [1276, 1247, 544], "formation_energy_eV": {"r²SCAN": 3.45, "HSE06": 3.59, "DD-PBE0": 3.97, "HISS": 4.24, "HSE06, relaxed": 3.63}, "of_which_the_images'_correction_in_r²SCAN_eV": 0.08, "a_lower_form_one_hop_away": {"hop": "from H on metal to a hydroxyl", "barrier_in_r²SCAN_eV": 1.94, "formation_energy_eV": {"r²SCAN": 3.16, "HSE06": 3.31, "DD-PBE0": 3.71, "HISS": 4.13, "HSE06, relaxed": 3.34}}, "to_add_for_a_free_energy_eV": {"note": "Those two gases can't be in equilibrium together. In H₂, water sets a far lower potential for O, which wasn't calculated."}}, {"charge": "0", "starting_structures": "10, of which 9 gave electrons to the conduction band", "hydrogen_is": "H on metal", "hydrogen": [{"nearest_O_Å": 2.392, "its_metals": "Zn at 1.58 Å (3 O), Ga at 1.79 Å (4 O)", "Bader_charge_e": -0.44}], "trapped_electrons": {"of_the_highest_filled_level": "In with 4 O has 25% (and gains 0.43 e), Zn with 4 O has 9% (and gains 0.09 e)", "closest_of_those_metals": "In–Zn at 3.35 Å, against 3.53 in the perfect film"}, "from_the_chosen_site_Å": 0.97, "film's_change": {"furthest_move": "O by 3.23 Å", "move_over_0.5_Å": "7 O, 1 Zn and 2 Ga", "bonds_broken": "3 In–O, 2 Ga–O and 2 Zn–O", "bonds_made": "3 Ga–O and 3 Zn–O"}, "trapped_electrons'_Kohn–Sham_level_eV": {"r²SCAN": 0.14, "HSE06": -0.26, "DD-PBE0": -1.01, "HISS": -0.68, "HSE06, relaxed": -0.4}, "formation_energy_eV": {"r²SCAN": 5.41, "HSE06": 5.38, "DD-PBE0": 5.43, "HISS": 5.89, "HSE06, relaxed": 5.37}}, {"charge": "−1", "starting_structures": "73, of which 39 gave electrons to the conduction band, 4 trapped their charge elsewhere in the film and 3 went to another place or bonding", "hydrogen_is": "H on metal", "hydrogen": [{"nearest_O_Å": 2.73, "its_metals": "In at 1.76 Å (4 O)", "Bader_charge_e": -0.44}], "trapped_electrons": {"of_the_highest_filled_level": "Ga with 3 O has 15% (and gains 0.67 e), Zn with 3 O has 12% (and gains 0.34 e), Zn with 3 O has 9% (and gains 0.25 e)", "closest_of_those_metals": "Zn–Zn at 2.49 Å, against 2.76 in the perfect film"}, "from_the_chosen_site_Å": 1.66, "film's_change": {"furthest_move": "O by 0.72 Å", "move_over_0.5_Å": "1 O", "bonds_broken": "1 In–O"}, "atoms_within_3.5_Å_xyz": "H 0.00 0.00 0.00; In -0.89 -1.52 0.00; Ga 1.96 0.67 1.16; O 1.08 2.36 0.83; O -2.80 -0.52 -0.35; Zn 2.52 -0.05 -1.39; O -1.07 -1.42 -2.29; O -0.75 -1.77 2.18; In 0.42 2.65 -1.24; O 1.09 0.37 2.82; O -0.46 1.44 -2.67; In -2.24 0.40 -2.24; O -1.41 2.94 -0.16; O 2.40 1.91 -1.55", "H's_wavenumbers_cm⁻¹": [1644, 594, 500], "trapped_electrons'_Kohn–Sham_level_eV": {"r²SCAN": -0.44, "HSE06": -1.09, "DD-PBE0": -1.89, "HISS": -1.69, "HSE06, relaxed": -1.11}, "formation_energy_eV": {"r²SCAN": 5.1, "HSE06": 4.79, "DD-PBE0": 4.45, "HISS": 4.83, "HSE06, relaxed": 4.74}, "of_which_the_images'_correction_in_r²SCAN_eV": 0.11, "to_add_for_a_free_energy_eV": {"for its H, against 0.05 bar of H₂": {"100 °C": 0.28}, "note": "Those two gases can't be in equilibrium together. In H₂, water sets a far lower potential for O, which wasn't calculated."}}], "level_(+1/−1)_from_the_conduction_edge_eV": {"r²SCAN": 0.82, "HSE06": 0.6, "DD-PBE0": 0.24, "HISS": 0.29, "HSE06, relaxed": 0.56}, "that_level_with_the_lower_forms_one_hop_away_eV": {"r²SCAN": 0.97, "HSE06": 0.74, "DD-PBE0": 0.37, "HISS": 0.35, "HSE06, relaxed": 0.7}, "stable_charge_at_the_conduction_edge,_before_any_hop": {"r²SCAN": "+1", "HSE06": "+1", "DD-PBE0": "+1", "HISS": "+1", "HSE06, relaxed": "+1"}, "those_methods_agree_on_it": true, "formation_energy_of_this_site's_vacancy_with_no_H,_before_any_settling_elsewhere,_by_charge_eV": {"+2": {"r²SCAN": 3.98, "HSE06": 4.4, "DD-PBE0": 5.18, "HISS": 5.69, "HSE06, relaxed": 4.47}, "0": {"r²SCAN": 4.11, "HSE06": 3.97, "DD-PBE0": 4.01, "HISS": 4.38, "HSE06, relaxed": 3.95}}, "energy_of_filling_it_from_H₂,_for_each_H,_with_electrons_at_the_conduction_edge_eV": {"from charge 0 to +1": {"r²SCAN": -0.66, "HSE06": -0.38, "DD-PBE0": -0.04, "HISS": -0.14, "HSE06, relaxed": -0.33}, "from charge +2 to +1": {"r²SCAN": -0.53, "HSE06": -0.82, "DD-PBE0": -1.21, "HISS": -1.45, "HSE06, relaxed": -0.84}}, "notes": ["At charge +1, the film doesn't go back once the defect is undone, but in r²SCAN stays 0.31 eV over where it began.", "At charge 0, in r²SCAN, HSE06 and relaxed HSE06, the highest filled level lies over the conduction edge or within 0.6 eV of it, so in a larger cell the band may take its electrons."], "note_on_the_runs": "A run of rough relaxations has up to four, with the time of all and the steps of the longest.", "run_times": ["rough r²SCAN relaxations of a search, in our DFT code, 28 runs (168 atoms): 41 to 698 s each on 8 vCPUs (AMD EPYC, Intel Xeon).", "relaxations with a learned potential, and not DFT, 2 runs (168 atoms): 4 to 7 s each on one shared H100.", "rough r²SCAN relaxations of a search, in our DFT code, 27 runs (168 atoms): 98 to 1,514 s each on 4 vCPUs (AMD EPYC, Intel Xeon).", "r²SCAN relaxation and single point, in our DFT code, 5 runs (168 atoms): 190 to 962 s each on 8 vCPUs (AMD EPYC, Intel Xeon).", "single points in HSE06, DD-PBE0, HISS, with the search for lower states, in our DFT code, 2 runs (168 atoms): 38 to 41 s each on one H200.", "HSE06 relaxation and single point, in our DFT code, 2 runs (168 atoms): 24 to 31 s each on one H200.", "r²SCAN force constants by finite differences, in our DFT code, 3 runs (168 atoms): 247 to 472 s each on 8 vCPUs (AMD EPYC, Intel Xeon).", "single points in HSE06, DD-PBE0, HISS, with the search for lower states, in our DFT code, 2 runs (168 atoms): 53 to 197 s each on one H100.", "HSE06 relaxation and single point, in our DFT code, 2 runs (168 atoms): 25 to 81 s each on one H100.", "the molecule O₂ in each method, in our DFT code (2 atoms): 291 s on 8 vCPUs (AMD EPYC).", "the molecule H₂ in each method, in our DFT code (2 atoms): 179 s on 8 vCPUs (AMD EPYC).", "single points in r²SCAN, HSE06, DD-PBE0, HISS, with the search for lower states, in our DFT code (168 atoms): 125 s on one H200.", "single points in HSE06, with the search for lower states, in our DFT code (168 atoms): 36 s on one H200."]}